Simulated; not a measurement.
{"formula": "HfNb2Ga4", "space_group": "I4/mmm", "property": "orbital make-up of the electronic states", "method": {"name": "r²SCAN, with Löwdin's projections of the states", "program": "our DFT code", "known_error": "In our tests on 61 crystals, our DFT code and VASP agreed within 0.05 eV on a centre and 1 point on a share nine times in ten, but another choice of orbitals often changes a share by 10 to 60% of itself, and typically moves a centre by 0.1 eV, or by 0.3 for an early metal's d and 0.7 for a metal's p."}, "notes": ["Our DFT code projects the states on free atoms' orbitals, made orthogonal by Löwdin's method, and our own script averages over energy, so counts and shares are approximate.", "A shell's centre is the mean energy of the middle 80% of its filled states, over all its element's atoms, and its marks are the means around their 10% and 90% points. Its count includes its share of the bonds, so a formally empty shell has one too.", "Energies are from the Fermi level, and states are counted down to −17 eV. A shell may have gaps between its marks, so its centre is a mean and needn't be a level. Weight in a distant band can pull a mark far out, and the centre too.", "Densities of states are of both spins, and are converged to about 5%, except beside narrow peaks and in dips. Those at the Fermi level are averaged over about 0.1 eV, so beside a steep edge they take in its tail.", "The rest of the states lies in shells that aren't named, such as most elements' outer s, or in no orbital, as between the atoms. Most metals' empty p shells aren't projected on, so their neighbours' counts and shares take in part of that weight.", "These states are calculated without spin–orbit coupling, which would split Hf 5d."], "structure": {"cell": {"a": 6.547, "c": 5.523}, "sites": [["Hf", "2a", 0, 0, 0], ["Nb", "4d", 0, 0.5, 0.25], ["Ga", "8h", 0.3039, 0.3039, 0]], "relaxed_in": "r²SCAN", "starting_structure": "a calculated one from the Alexandria database"}, "values": {"filled_shells": {"Hf 5d": {"electrons_per_atom": 3.0, "centre_eV": -2.14, "lower_mark_eV": -6.5, "upper_mark_eV": -0.5}, "Nb 4d": {"electrons_per_atom": 4.4, "centre_eV": -2.38, "lower_mark_eV": -5.9, "upper_mark_eV": -0.7}, "Ga 4s": {"electrons_per_atom": 1.0, "centre_eV": -7.3, "lower_mark_eV": -9.9, "upper_mark_eV": -3.4}, "Ga 4p": {"electrons_per_atom": 2.2, "centre_eV": -3.56, "lower_mark_eV": -8.0, "upper_mark_eV": -1.2}}, "states_at_the_fermi_level_per_eV_per_atom": 0.23, "mean_states_per_eV_per_atom_in_ranges_from_the_fermi_level": {"−1.5 to 0 eV": 0.55, "−0.3 to 0 eV": 0.23, "0 to 0.3 eV": 0.27, "0 to 1.5 eV": 0.45}, "shares_at_the_fermi_level_percent": {"Nb 4d": 53, "Hf 5d": 25, "Ga 4p": 15, "Ga 4s": 4, "the rest": 4}, "states_at_the_fermi_level_per_eV_per_atom_of_its_element": {"Hf 5d": 0.4, "Nb 4d": 0.42, "Ga 4s": 0.014, "Ga 4p": 0.059}}, "ground_state": {"method": "r²SCAN", "program": "our DFT code", "energy_above_hull_meV_per_atom": 21, "magnetic_order": "none"}, "notes_on_the_results": {"notes": ["Within 1.5 eV of the Fermi level the density of states, per eV and atom and averaged over about 0.1 eV, is highest (0.86) at −1.30 eV. It stays above half of that from −2.18 to −0.48 eV, which reaches beyond those 1.5 eV. Within 1.5 eV of the Fermi level it is lowest (0.21) at +0.05 eV."]}, "run_times": {"this_property": ["Our DFT code, r²SCAN single point with density of states (7 atoms, 9×9×9 k-mesh, 16×16×16 k-mesh for the density of states): 17 s on 16 vCPUs (AMD EPYC)."]}}